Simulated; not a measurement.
{"formula": "Rb3OsO5", "space_group": "Cmcm", "property": "band gap", "method": {"name": "HSE06, without phonons or spin–orbit coupling", "program": "dft", "known_error": "In our one test on a magnet of a 4d or 5d metal HSE06's gap was about 2 eV wider than the measured one, and in 44 magnetic insulators of 3d metals it missed by 0.7 eV on average."}, "notes": ["Whether the gap is direct is judged in the zone of the magnetic cell, which is twice as large as the crystal's primitive cell and folds its bands.", "Spin–orbit coupling, which is left out, may change this gap.", "An atomic sphere holds only a third to three quarters of a 4d or 5d ion's spin.", "The remaining notes are on the crystal's structure and ground state.", "The magnetic orders were compared without spin–orbit coupling, which is strong on Os, and can change which is lowest.", "r²SCAN can choose the wrong magnetic order, or give one to a crystal that really has none."], "caution": "Some of these results are doubtful; see the notes after them.", "values": {"band_gap_eV": 1.42, "gap_type": "direct", "least_direct_gap_eV": 1.42, "band_gap_with_spin_orbit_eV": null, "sizes_of_the_largest_moments_within_atomic_spheres_μB": {"Os": 0.36, "O": 0.12}}, "structure": {"cell": {"a": 9.358, "b": 8.415, "c": 8.68}, "sites": [["Rb", "4c", 0, 0.198, 0.25], ["Rb", "8e", 0.2703, 0, 0], ["Os", "4c", 0, 0.742, 0.25], ["O", "4c", 0, 0.5262, 0.25], ["O", "8f", 0, 0.1617, 0.5679], ["O", "8g", 0.2004, 0.7388, 0.25]], "relaxed_in": "r²SCAN", "starting_structure": "a guess, made by putting other elements into another crystal's structure, and relaxing or resizing it with learned potentials"}, "ground_state": {"method": "r²SCAN", "program": "dft", "energy_above_hull_meV_per_atom": 0, "band_gap_eV": 0.2, "band_gap_with_spin_orbit_eV": 0.24, "magnetic_order": "antiferromagnetic"}, "notes_on_the_results": {"notes": ["HSE06 can hold up moments and open a false gap in a compound of a 4d or 5d metal that is really a metal, as many ruthenates and molybdates are.", "HSE06 with spin–orbit coupling isn't set up here for magnets. The change that the coupling makes in r²SCAN would leave a gap of 1.46 eV, but what it does to this partly filled shell there needn't hold in HSE06.", "The remaining notes are on the crystal's structure and ground state.", "The ground state's band edges weren't searched for again with spin–orbit coupling, so its gap with that may be too wide."]}, "run_times": {"this_property": ["HSE06 single point with band energies, 2 runs (36 atoms, 3×3×3 k-mesh, bands at 7 k-points, spin-polarised): 1.8 to 3.5 min each on 32 vCPUs (Intel Xeon)."]}}